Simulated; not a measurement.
{"formula": "Np2ClF6", "space_group": "Immm", "property": "plasma frequency and Fermi velocity", "method": {"name": "r²SCAN+U (U = 1 eV on Np)", "program": "The DFT code and BoltzTraP2 26.3.1", "known_error": "In our tests on 28 metals, its plasma frequencies missed the measured ones by 13% in the median and were mostly too high, most of all in the magnets Fe and FeSn, at 1.7 and 2.6 times the measured."}, "notes": ["BoltzTraP2 interpolated the bands from 3186 irreducible k-points. The sums over the Fermi surface are at 300 K, without spin–orbit coupling, averaged over magnetic domains. The plasma frequency is Drude's, unscreened. All electrons are taken to have one mean free path λ, which isn't calculated. Correlations that make electrons heavier are left out.", "In reality an actinide's 5f bands are much changed by spin–orbit coupling and by correlation, which are left out, so these figures are only a rough guide wherever those bands reach the Fermi level.", "These figures depend on the U, and this method can leave a real Mott insulator metallic.", "These are the figures of the magnetic order that is given, and can change much with that order.", "The remaining notes are on the crystal's structure and ground state.", "The ground state's moments on neptunium are the spins alone, without the orbital moments that spin–orbit coupling brings. The real moments on neptunium, and their order, may be quite different, or they may vanish.", "An order of f orbitals can distort a crystal far more here than it really does.", "r²SCAN+U can choose the wrong magnetic order, or give one to a crystal that really has none."], "caution": "Some of these results are doubtful; see the notes after them.", "values": {"plasma_frequency_eV": 0.56, "rms_fermi_velocity_1e5_m_per_s": 0.64, "resistivity_times_mean_free_path_1e-16_ohm_m2": 109, "lowest_plasma_frequency_eV": 0.17, "highest_plasma_frequency_eV": 0.93, "resistivity_times_mean_free_path_along_best_axis_1e-16_ohm_m2": 40.0, "resistivity_times_mean_free_path_along_worst_axis_1e-16_ohm_m2": 884, "spin_polarisation_of_current_percent": 100}, "structure": {"cell": {"a": 4.139, "b": 7.242, "c": 9.356}, "sites": [["Np", "4i", 0, 0, 0.2924], ["Cl", "2a", 0, 0, 0], ["F", "4h", 0, 0.1689, 0.5], ["F", "8l", 0, 0.3323, 0.2144]], "relaxed_in": "r²SCAN+U (U = 1 eV on Np)", "starting_structure": "a calculated one from the Alexandria database"}, "ground_state": {"method": "r²SCAN+U", "program": "dft", "energy_above_hull_meV_per_atom": 48, "magnetic_order": "ferromagnetic", "kind_of_order_is_decided_in_this_method": false}, "notes_on_the_results": {"notes": ["The plasma frequency is 0.93 eV along c, 0.18 along b and 0.17 along a, with a root mean square of 0.56.", "The resistivity times λ is 40.0 × 10⁻¹⁶ Ω m² along c, 687 along b and 884 along a, with a harmonic mean of 109.", "The mean plasma frequency is 0.56 eV for the majority spin and 0.00 eV for the minority spin, which add in squares. In these sums the two spins have 0.45 and 0.00 states per eV and atom. With one relaxation time, the current's spin polarisation is 100%, in favour of the majority spin.", "A plasma frequency under 0.2 eV may be mostly the k-mesh's noise.", "The remaining notes are on the crystal's structure and ground state.", "The magnetic order is undecided, since the lowest states are too close to rank with confidence.", "An order of the f orbitals strains the crystal by up to 2.1% and shifts atoms by up to 0.04 Å, which is averaged out in the structure that is given.", "The crystal comes out as a metal with its U, which suits insulators: a U favours moments, and an order of charges or orbitals that would open a gap can be missed."]}, "run_times": {"this_property": ["r²SCAN+U single point with band energies, 9 runs (9 atoms, 768 k-points, spin-polarised): from 40 s (bands at 320 k-points) to 2.7 min (bands at 418 k-points) on 16 vCPUs, summing to 16 min.", "BoltzTraP2, band interpolation and Boltzmann transport, 3 runs (9 atoms, 2 bands): from 3 s (164 irreducible k-points) to 7 s (1,150 irreducible k-points) on 4 vCPUs (AMD EPYC), summing to 13 s.", "BoltzTraP2, band interpolation and Boltzmann transport (9 atoms, 2 bands, 3,186 irreducible k-points): 20 s on 32 vCPUs (AMD EPYC).", "Together these used 4.3 vCPU-hours."]}}